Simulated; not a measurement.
{"formula": "SrLaAuTe2Se", "space_group": "Cmcm", "property": "effective masses", "method": {"name": "r²SCAN+rVV10 without spin–orbit coupling or phonons, as the bare bands' conductivity masses, averaged over each edge's carriers at 300 K", "program": "The DFT code and BoltzTraP2 26.3.1", "known_error": "In our tests against HSE06 with spin–orbit coupling, r²SCAN's mean masses were 8% off for the electrons of 12 semiconductors and 13% off for the holes of nine, which were mostly too light."}, "notes": ["A carrier's mass is the harmonic mean over directions.", "The distance to the next band is the least at one k-point, among the states within 0.1 eV of the edge.", "Spin–orbit coupling on its heavy atoms can change the masses markedly.", "The remaining notes are on the crystal's structure and ground state.", "Without spin–orbit coupling, a narrow gap in r²SCAN+rVV10 of a compound of Sb, Te, Hg or Tl can be too wide as well as too narrow.", "With spin–orbit coupling a gap in r²SCAN+rVV10 is usually too narrow, so it needn't be nearer the real one than the gap without."], "values": {"electron_mass_mₑ": 0.43, "electron_masses_by_direction_mₑ": {"along a": 0.31, "along b": 0.52, "along c": 0.55}, "electron_density_of_states_mass_mₑ": 0.66, "effective_density_of_conduction_states_at_300_K_per_cm3": 1.4e+19, "conduction_bottom_at": "Γ", "distance_to_the_next_conduction_band_eV": 0.03, "hole_mass_mₑ": 0.68, "hole_masses_by_direction_mₑ": {"along a": 0.49, "along b": 0.72, "along c": 1.1}, "hole_density_of_states_mass_mₑ": 0.95, "effective_density_of_valence_states_at_300_K_per_cm3": 2.3e+19, "valence_top_at": "Γ", "distance_to_the_next_valence_band_eV": 0.0}, "structure": {"cell": {"a": 4.422, "b": 14.616, "c": 11.108}, "sites": [["Sr", "4c", 0, 0.2649, 0.25], ["La", "4a", 0, 0, 0], ["Au", "4c", 0, 0.5269, 0.25], ["Te", "8f", 0, 0.3476, 0.5652], ["Se", "4c", 0, 0.9178, 0.25]], "relaxed_in": "r²SCAN+rVV10", "starting_structure": "a calculated one from the Open Quantum Materials Database"}, "ground_state": {"method": "r²SCAN+rVV10", "program": "dft", "energy_above_hull_meV_per_atom": 73, "magnetic_order": "none"}, "run_times": {"this_property": ["r²SCAN+rVV10 single point with band energies, 6 runs (12 atoms, 24 k-points): from 12 s (bands at 42 k-points) to 30 s (bands at 320 k-points) on 16 vCPUs (AMD EPYC), summing to 2.3 min.", "BoltzTraP2, band interpolation and Boltzmann transport (12 atoms, 7 bands, 668 irreducible k-points): 12 s on 4 vCPUs (Intel Xeon).", "Together these used 38 vCPU-minutes."]}}